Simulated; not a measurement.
{"formula": "Ti5Nb2Rh", "space_group": "Fmm2", "property": "orbital make-up of the electronic states", "method": {"name": "r²SCAN, with Löwdin's projections of the states", "program": "our DFT code", "known_error": "In our tests on 61 crystals, our DFT code and VASP agreed within 0.05 eV on a centre and 1 point on a share nine times in ten, but another choice of orbitals often changes a share by 10 to 60% of itself, and typically moves a centre by 0.1 eV, or by 0.3 for an early metal's d and 0.7 for a metal's p."}, "notes": ["Our DFT code projects the states on free atoms' orbitals, made orthogonal by Löwdin's method, and our own script averages over energy, so counts and shares are approximate.", "A shell's centre is the mean energy of the middle 80% of its filled states, over all its element's atoms, and its marks are the means around their 10% and 90% points. Its count includes its share of the bonds, so a formally empty shell has one too.", "Energies are from the Fermi level, and states are counted down to −12 eV, or −17 for Ti 3d and Nb 4d. A shell may have gaps between its marks, so its centre is a mean and needn't be a level. Weight in a distant band can pull a mark far out, and the centre too.", "Densities of states are of both spins, and are converged to about 5%, except beside narrow peaks and in dips. Those at the Fermi level are averaged over about 0.1 eV, so beside a steep edge they take in its tail.", "The rest of the states lies in shells that aren't named, such as most elements' outer s, or in no orbital, as between the atoms. Most metals' empty p shells aren't projected on, so their neighbours' counts and shares take in part of that weight."], "structure": {"cell": {"a": 6.454, "b": 8.97, "c": 9.135}, "sites": [["Ti", "4a", 0, 0, 0], ["Ti", "8b", 0.25, 0.25, 0.0282], ["Ti", "8d", 0.2415, 0, 0.2694], ["Nb", "8c", 0, 0.238, 0.7837], ["Rh", "4a", 0, 0, 0.5238]], "relaxed_in": "r²SCAN", "starting_structure": "a calculated one from the Alexandria database"}, "values": {"filled_shells": {"Ti 3d": {"electrons_per_atom": 2.9, "centre_eV": -1.37, "lower_mark_eV": -3.2, "upper_mark_eV": -0.2}, "Nb 4d": {"electrons_per_atom": 4.6, "centre_eV": -1.57, "lower_mark_eV": -3.3, "upper_mark_eV": -0.3}, "Rh 4d": {"electrons_per_atom": 8.3, "centre_eV": -2.9, "lower_mark_eV": -3.6, "upper_mark_eV": -1.5}}, "states_at_the_fermi_level_per_eV_per_atom": 1.3, "mean_states_per_eV_per_atom_in_ranges_from_the_fermi_level": {"−1.5 to 0 eV": 1.28, "−0.3 to 0 eV": 1.32, "0 to 0.3 eV": 1.15, "0 to 1.5 eV": 1.05}, "shares_at_the_fermi_level_percent": {"Ti 3d": 56, "Nb 4d": 25, "Rh 4d": 3, "the rest": 15}, "states_at_the_fermi_level_per_eV_per_atom_of_its_element": {"Ti 3d": 1.18, "Nb 4d": 1.33, "Rh 4d": 0.35}}, "ground_state": {"method": "r²SCAN", "program": "our DFT code", "energy_above_hull_meV_per_atom": 92, "magnetic_order": "none"}, "notes_on_the_results": {"notes": ["Within 1.5 eV of the Fermi level the density of states, per eV and atom and averaged over about 0.1 eV, is highest (1.88) at −0.75 eV. It stays above half of that from −1.18 to +0.62 eV. Within 1.5 eV of the Fermi level it is lowest (0.57) at the lower end of that range."]}, "run_times": {"this_property": ["Our DFT code, r²SCAN single point with density of states (8 atoms, 8×8×8 k-mesh, 15×15×15 k-mesh for the density of states): 43 s on 16 vCPUs (AMD EPYC)."]}}